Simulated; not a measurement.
{"formula": "Ba2GdInTe5", "space_group": "Cmc2_1", "property": "an insulator's band gap by Slater's half-occupation idea, a semilocal stand-in for GW", "method": {"name": "the DFT-1/2 method, starting from the crystal as relaxed in r²SCAN+rVV10", "program": "VASP 6.6.1; Quantum ESPRESSO 7.5 for the free atoms' tabulated potentials", "run_in": "PBEsol-1/2", "in_general": "Ferreira, Marques and Teles's method (2008) adds to PBEsol the change in an atom's potential on losing half an electron, cut off to give the widest gap. It is self-consistent, without spin–orbit coupling. Against Tran and Blaha's measured gaps (2017), ours average 0.3 eV too wide for 32 semiconductors (at worst 1.0), and too narrow for five wide-gap oxides (0.5), seven wide-gap halides (1.0), and copper(I) oxide and halides (0.9). Quantum ESPRESSO's atomic code gives that change in the potential, and VASP the levels. Our own scripts trim the change, add it to the PAW data, choose the shells and radii, and find the band edges.", "caveats": ["The method is poor for magnets. In our tests the gaps of Fe₂O₃, MnO and NiO lay 0.6, 1.6 and 3.3 eV under the measured ones, Cr₂O₃'s wasn't widened, and CoO's and EuO's stayed closed. Both spins have the same correction here, but Doumont, Tran and Blaha (2019) did little better on the first five with one that depends on the spin. It can also err the other way: ferromagnetic GdN got a least direct gap of 1.9 eV, for a measured optical gap of 0.9 (Trodahl et al., 2007).", "Its base functional and its rule for d shells were kept here partly because the alternatives overshot measured gaps further, and this crystal may have been among those compared."]}, "notes": ["The method is poor for magnets. In our tests the gaps of Fe₂O₃, MnO and NiO lay 0.6, 1.6 and 3.3 eV under the measured ones, Cr₂O₃'s wasn't widened, and CoO's and EuO's stayed closed. Both spins have the same correction here, but Doumont, Tran and Blaha (2019) did little better on the first five with one that depends on the spin. It can also err the other way: ferromagnetic GdN got a least direct gap of 1.9 eV, for a measured optical gap of 0.9 (Trodahl et al., 2007)."], "structure": {"cell": {"a": 4.56, "b": 20.265, "c": 14.185}, "sites": [["Ba", "4a", 0, 0.1189, 0], ["Ba", "4a", 0, 0.1298, 0.3659], ["Gd", "4a", 0, 0.2085, 0.6645], ["In", "4a", 0, 0.4438, 0.2485], ["Te", "4a", 0, 0.048, 0.6315], ["Te", "4a", 0, 0.2925, 0.0196], ["Te", "4a", 0, 0.3102, 0.319], ["Te", "4a", 0, 0.3569, 0.6808], ["Te", "4a", 0, 0.4958, 0.9207]], "relaxed_in": "r²SCAN+rVV10", "starting_structure": "a measured one from the Crystallography Open Database"}, "values": {"band_gap_in_PBEsol-1/2_in_eV": 1.44, "excess_of_the_least_direct_gap_over_the_band_gap_in_PBEsol-1/2_in_eV": 0}, "notes_on_the_results": {"notes": ["Band gap in PBEsol-1/2, by VASP, on the structure and in the magnetic order that r²SCAN+rVV10 gave: 1.44 eV, direct. That is in the zone of the magnetic cell, which is twice as large as the crystal's primitive cell and folds its bands.", "In plain PBEsol, the valence top's projection on the atoms' orbitals is 81% Te p and 13% Gd f. Half an electron was taken from Te 5p.", "The radius was scanned on a coarser k-mesh, where plain PBEsol gives a gap of 0.68 eV. With Te 5p's potential cut off at 1.81, 2.12 and 2.47 Å, the gap is 1.21, 1.42 and 1.33 eV, so 2.19 Å was taken, at the peak of a curve through those.", "With the correction, the projection is 90% Te p at the valence top, and 91% Gd f at the conduction bottom.", "Band gap in r²SCAN+rVV10 itself, by our DFT code in the ground state: 1.05 eV, direct.", "Moments within atomic spheres in PBEsol-1/2: Gd 6.93 μB (r²SCAN+rVV10 has 7.02)."]}, "run_times": {"this_calculation": ["VASP, PBEsol-1/2 ground state and band-edge search, with the coarser runs that choose the correction (36 atoms, 8 k-points, spin-polarised): 86 min on 60 vCPUs (Intel Xeon)."]}}